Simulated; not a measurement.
{"film": "amorphous InGaZnO₄ (cooled at 3 K/ps)", "defect": "an oxygen vacancy", "method": "Plane-wave PAW DFT in VASP 6.6.1, with the potentials In_d, Ga_d_GW, Zn, O and H, at 450 eV, in a periodic amorphous cell of about 72 metal atoms, made self-consistent at the one k-point (¼, ¼, ¼). Each run begins with a rough one in PBEsol, which in a charged cell gives a BRMIX warning, as it starts from neutral atoms. Every run is a single point at a structure that r²SCAN relaxed in our DFT code, in a cell that a learned potential had quenched. A defect's structure is a minimum from a search about one site. It needn't be the lowest there, nor its charge the stable one. The cell has one defect for about 100 O, and a uniform background cancels any charge. Its O are matched to the perfect film's by the least movement, which also names any vacant site, and a distance from the defect is from the nearest of that site and its H. The O K edge is the absorption of X-rays by one O's 1s electron, in the dipole approximation, as the mean of three polarisations. The cell is made self-consistent, without spin, with a whole 1s electron or half of one taken from that O and from the cell, in the meta-GGA r²SCAN or LAK. With that density held, the empty levels are found at four special k-points. A line's energy is its level, plus the cost in total energy of the whole hole in the same functional, plus one constant for each method, which puts crystalline ZnO's highest peak at 537.6 eV, the median of seven published spectra, which span 1.1 eV. Lines are Gaussians, 1 eV wide at half height, and there are no vibrations or excitations of a second electron. Everything is for 528 to 548 eV. The edge is where the cross-section first reaches 0.25 Mb, the mean energy is weighted by it, and a peak is a maximum that stands out by 3% of the highest. An initial-state shift is the depth of r²SCAN's 1s level with no hole, less the mean in the perfect cell. For that, the levels of the half of the atoms that lie furthest from the defect are aligned with the perfect cell's. The O is the hydroxyl's, or at a vacancy the one within 4 Å whose level the vacancy changes most, up or down. It's compared with the O at the same site of the perfect film. A film's spectrum would be the mean over all its O. The initial-state shifts aren't corrected for the charged defect's periodic images or background. In, Ga and Zn count as bonded to O within 2.65, 2.35 and 2.5 Å, and to H within 2.45, 2.2 and 2.25, and H to O within 1.3.", "film's_making": "The film is modelled by 8 cubic, periodic and stoichiometric cells of 168 atoms, with no surface and no hydrogen of their own. A learned potential cooled each from a melt, at 3 K/ps from 1,900 to 700 K, at no pressure. r²SCAN relaxed the cells to zero pressure, though a cube keeps a shear stress of about 1 GPa, and aged them: it put a vacancy (neutral, and +2) or a proton at each O, or a hydride beside each metal atom, relaxed, undid that and relaxed again, and kept any form that was over 0.04 eV lower with no O–O or metal–metal bond. A wider search can still find lower ones. A sputtered or ALD film isn't made so, and its structure may differ.", "known_errors": "At three sites in r²SCAN with a whole hole, a 3×3×3 mesh in place of the four k-points changed the cross-section by 1% on average, and moved the edge and peaks by at most 0.1 eV, though a faint peak can come or go. No larger cell was tried, and no second code has repeated a spectrum.", "lab_check": "Six measured peaks of crystalline β-Ga₂O₃, In₂O₃ and Mg(OH)₂ were compared with our nearest ones. On the scale that we had fixed beforehand, from the highest peaks of ZnO and MgO, r²SCAN's with a whole hole were 1.0 eV off on average, or 30% of the peaks' spacing, which misses our bar of 15%. That matched different peaks of MgO, so after seeing the spectra we set the scale here on ZnO alone. On it the miss is 0.5 eV (15%) with a whole hole in either functional, which is no fresh test. Half a hole does as well on the oxides, but gives no separate first peak in the hydroxide. The heights weren't checked, and we found no measured spectrum of a film like these or of a defect.", "series": "O K edges: oxygen vacancies in amorphous InGaZnO₄ (cooled at 3 K/ps)", "cell": {"name": "cell 7, site 105, from a later search", "atoms_with_no_defect": "In24 Ga24 Zn24 O96", "side_Å": 12.9, "film's_density_g/cm³": 5.88}, "charge": "+2", "metals_about_the_vacant_site_in_the_perfect_film": "GaZn2", "atoms_within_4_Å_of_the_defect_or_described_below,_by_their_numbers_in_this_cell,_xyz_in_Å": "the vacant site: 0.00 0.00 0.00; Zn 55: 0.71 0.73 1.93; O 105: -0.12 -0.92 2.35; Ga 41: -2.51 0.27 -1.02; O 137: 1.95 1.76 0.90; Zn 69: -0.44 -2.50 1.21; O 81: 0.73 -2.70 -0.33; O 129: -1.64 1.62 -1.77; Zn 59: 2.43 -1.76 -0.40; O 77: -2.25 -1.29 -1.79; O 116: 3.08 -0.74 1.13; O 156: 2.58 -0.87 -2.09; O 91: -3.40 0.54 0.48; Ga 32: -1.41 3.12 -0.72; O 155: -2.40 -2.51 1.04; Zn 60: -3.11 -0.88 1.81; O 78: -1.78 3.11 1.05; O 151: 0.27 3.65 -1.01; O 104: 0.19 2.05 3.30; Ga 45: 3.50 0.98 1.55", "about_this_form": ["A wider search in r²SCAN has since found a lower form at this site and charge.", "The film doesn't go back once this defect is undone, so its changes include a lasting rearrangement."], "O": "atom 91", "is": "the most changed O within 4 Å", "neighbours_(and_how_many_O_each_metal_has)": "Ga at 1.77 Å (3 O), Zn at 1.96 Å (4 O), In at 2.19 Å (5 O)", "from_the_defect_Å": 3.48, "in_the_perfect_film": "Ga at 1.84 Å (4 O), Zn at 1.95 Å (4 O), In at 2.12 Å (5 O)", "moved_from_there_Å": 0.55, "initial-state_shift_in_r²SCAN_eV": 0.65, "of_which_the_change_from_the_perfect_film_eV": 1.1, "absorption_in_the_perfect_film": {"cross-section_in_Mb_at_every_0.5_eV_from_528_eV": {"r²SCAN, whole hole": "0.00 0.00 0.00 0.00 0.00 0.02 0.07 0.17 0.30 0.42 0.56 0.72 0.81 0.83 0.83 0.85 0.86 0.74 0.71 0.83 0.89 0.87 0.84 0.78 0.67 0.56 0.44 0.36 0.36 0.38 0.38 0.37 0.36 0.33 0.31 0.32 0.33 0.33 0.36 0.37 0.38", "r²SCAN, half a hole": "0.00 0.00 0.00 0.00 0.02 0.06 0.14 0.22 0.30 0.37 0.50 0.64 0.71 0.77 0.82 0.86 0.86 0.78 0.84 0.99 1.04 1.07 1.10 1.05 0.96 0.78 0.59 0.51 0.48 0.48 0.47 0.46 0.42 0.39 0.40 0.39 0.38 0.40 0.41 0.42 0.45", "LAK, whole hole": "0.00 0.00 0.00 0.00 0.00 0.02 0.08 0.19 0.31 0.41 0.53 0.70 0.80 0.83 0.83 0.87 0.84 0.70 0.70 0.82 0.87 0.83 0.80 0.74 0.63 0.53 0.42 0.36 0.36 0.37 0.37 0.36 0.35 0.33 0.31 0.32 0.32 0.33 0.35 0.36 0.38"}, "peaks_in_eV_(and_Mb)": {"r²SCAN, whole hole": "535.8 (0.87), 538.0 (0.89), 542.9 (0.38)", "r²SCAN, half a hole": "535.8 (0.88), 538.9 (1.10)", "LAK, whole hole": "535.6 (0.88), 537.9 (0.87)"}, "edge_eV": {"r²SCAN, whole hole": 531.81, "r²SCAN, half a hole": 531.69, "LAK, whole hole": 531.76}, "mean_energy_eV": {"r²SCAN, whole hole": 538.61, "r²SCAN, half a hole": 538.95, "LAK, whole hole": 538.59}}, "absorption_with_the_defect": {"cross-section_in_Mb_at_every_0.5_eV_from_528_eV": {"r²SCAN, whole hole": "0.00 0.00 0.00 0.00 0.00 0.01 0.09 0.23 0.43 0.84 1.08 0.88 0.64 0.61 0.65 0.63 0.58 0.62 0.72 0.73 0.70 0.73 0.75 0.67 0.59 0.53 0.48 0.44 0.40 0.37 0.35 0.35 0.36 0.38 0.41 0.45 0.43 0.39 0.36 0.35 0.36", "r²SCAN, half a hole": "0.00 0.00 0.00 0.00 0.00 0.01 0.06 0.16 0.41 0.83 1.07 0.98 0.77 0.69 0.70 0.67 0.67 0.73 0.78 0.79 0.85 0.92 0.91 0.86 0.78 0.68 0.62 0.56 0.50 0.46 0.43 0.41 0.43 0.47 0.51 0.50 0.45 0.41 0.39 0.40 0.42", "LAK, whole hole": "0.00 0.00 0.00 0.00 0.00 0.03 0.15 0.28 0.53 0.93 0.98 0.69 0.56 0.59 0.64 0.62 0.59 0.63 0.70 0.69 0.66 0.71 0.73 0.64 0.55 0.49 0.45 0.42 0.39 0.37 0.36 0.35 0.36 0.38 0.41 0.44 0.41 0.36 0.33 0.34 0.36"}, "peaks_in_eV_(and_Mb)": {"r²SCAN, whole hole": "533.0 (1.08), 535.1 (0.66), 537.3 (0.74), 538.8 (0.75), 545.6 (0.45)", "r²SCAN, half a hole": "533.1 (1.08), 538.7 (0.92), 545.2 (0.51)", "LAK, whole hole": "532.8 (1.03), 535.1 (0.64), 537.2 (0.71), 538.8 (0.74), 545.5 (0.44)"}, "edge_eV": {"r²SCAN, whole hole": 531.58, "r²SCAN, half a hole": 531.73, "LAK, whole hole": 531.39}, "mean_energy_eV": {"r²SCAN, whole hole": 538.57, "r²SCAN, half a hole": 538.79, "LAK, whole hole": 538.51}}, "change_from_the_perfect_film_eV": {"edge": {"r²SCAN, whole hole": -0.23, "r²SCAN, half a hole": 0.04, "LAK, whole hole": -0.37}, "mean energy": {"r²SCAN, whole hole": -0.04, "r²SCAN, half a hole": -0.17, "LAK, whole hole": -0.07}}, "run_times": ["r²SCAN ground state, with core levels and field gradients, in VASP, 2 runs (167 to 168 atoms): 972 to 1,044 s each on 16 vCPUs (AMD EPYC, Intel Xeon).", "r²SCAN single point with a core hole, and its absorption at that density, in VASP, 2 runs (167 to 168 atoms): 2,133 to 3,214 s each on 16 vCPUs (AMD EPYC).", "r²SCAN single point with half a core hole, and its absorption at that density, in VASP, 2 runs (167 to 168 atoms): 1,857 to 3,235 s each on 16 vCPUs (AMD EPYC, Intel Xeon).", "LAK single point with a core hole, and its absorption at that density, in VASP, 2 runs (167 to 168 atoms): 2,175 to 2,275 s each on 16 vCPUs (AMD EPYC, Intel Xeon).", "LAK ground state, with core levels and field gradients, in VASP, 2 runs (167 to 168 atoms): 803 to 1,050 s each on 16 vCPUs (AMD EPYC, Intel Xeon)."]}